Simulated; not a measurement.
{"material": "amorphous SiO₂/largely crystalline HfO₂ with an oxide layer of 50% Al and 50% Hg", "family": "dipole layers between amorphous silica and largely crystalline hafnia", "design": {"dopant": "Hg", "codopant": "Al", "share": 50}, "added_cations_1e14_per_cm2": {"Al": 3.63, "Hg": 3.63}, "method": "Learned potentials made this structure. NEP89 quenched the two films, and PET-MAD relaxed them, and then, with every mass set to 25 u, melted the middle of the stack at 5000 K, held it at 3200 K for 4.5 ps, cooled it to 1400 K in 9 ps and then to 100 K, and relaxed it. r²SCAN at 500 eV (PAW, Γ point, dipole correction) then relaxed it for up to 12 steps, towards 0.12 eV/Å. Atoms tagged 0 stayed where the potentials put them, and those tagged 2 moved as one body. The undoped stacks' and crystalline oxides' values were calculated beforehand in the DFT code, with the same PAW files. A threshold shift is the vacuum step of a blank, which is the same stack with a layer of HfO₂, less this stack's.", "check_against_measurements": "This method missed its check: for six elements, differences between mean shifts were 0.32 V off, where 0.25 was allowed and predicting no change gives 0.44. That supports a large change's direction, and not its size. The other quantities are unchecked. Measured with Al alone, in other stacks: +40 mV for each 10¹⁴/cm² (Suarez-Segovia et al., IEEE Electron Device Letters), and +0.12 V for 0.56 nm of its oxide (Zheng et al., IEEE Transactions on Electron Devices, 2022). No measured shift was compared for Hg.", "limits": "There is no silicon channel, gate metal or fixed charge, and the layer was put at the interface by hand. The potentials have no explicit long-range electrostatics. PET-MAD's energies favour large dipoles more than r²SCAN's do, so it probably exaggerates differences between layers. The slab's free faces can set its gap. The melt's height is fixed by an assumed volume for each oxide, which the added thickness mostly repeats.", "note": "This is one small glass. Its step scatters from glass to glass by 0.6 to 1.2 V, depending on the layer, so only the mean of many is a prediction. A state's shares are as the DFT code divides it among the atoms, and another division would give other shares.", "zero_of_the_shifts": "The blank only adds HfO₂ to HfO₂, which should shift nothing, yet its vacuum step lies 0.26 ± 0.05 V from that of the stack with no layer, for an unknown cause. So the zero of these shifts is unsure by about that much, and those from the blank were mostly more negative than the measured ones.", "threshold_shift_of_all_cells_V": {"mean": -0.323, "standard_error": 0.075, "cells": 103, "mean_from_the_stack_with_no_layer": -0.052}, "left_out_of_the_mean_because": "the gap was under 0.2 eV", "r2SCAN": {"vacuum_step_hafnia_less_silica_eV": -1.48, "slab_gap_eV": 0.05, "highest_filled_state_shares": {"O": 0.95, "Si": 0.0, "Hf": 0.04, "Al": 0.0, "Hg": 0.0}, "lowest_empty_state_shares": {"O": 0.94, "Si": 0.01, "Hf": 0.01, "Al": 0.01, "Hg": 0.02}, "threshold_shift_V": -0.021, "largest_force_left_eV_per_angstrom": 0.1, "dopants": {"Al": {"effective_coordination_number": 4.16, "oxygen_bond_angstrom": 1.787, "share_of_its_oxygens_on_Si": 0.43, "share_of_its_oxygens_on_Hf": 0.57}, "Hg": {"effective_coordination_number": 1.53, "oxygen_bond_angstrom": 2.035, "share_of_its_oxygens_on_Si": 0.67, "share_of_its_oxygens_on_Hf": 0.33}}, "Si_O_Si_bridges": 43, "oxygens_on_one_Si": 10, "O_O_bonds": 0}, "structure_from_the_learned_potentials": {"cell_angstrom": [10.5, 10.5, 29.0], "elements": "O Si O O O O Si O O O Si O O O Si O O Si O Si O Si O O O Si O Si Si O Si Si O O O O Si O O O O O Si O O O O O Si Si Si Si O O O O O O O O Si O O Si Si Si O O Si O Si O O Hf O Hf Hf Hf Hf O Hf O Hf Hf O O Hf O Hf O Hf O Hf O O Hf O O O Hf O Hf O O O O O O O O O O Hf O O O O O O O O O O O Hf Hf Hf O Hf O O Hf O O O O Hf O Hf O Hf O O O O O O O O O Al O Hg Hg Hg Hg O Al O O Al Al", "tags": "010100001001101001000101011101000010001111011110110101011011111010010011112211221221121212112222111112212221122121222111122212211112121112222121111111111111111111", "positions_angstrom": [[2.121, 7.28, 5.326], [6.564, 8.507, 10.027], [10.264, 1.556, 8.061], [6.983, 2.454, 12.624], [2.691, 8.242, 7.815], [8.355, 8.876, 6.88], [4.831, 10.38, 6.21], [0.05, 10.174, 6.1], [4.941, 5.548, 15.887], [6.27, 8.581, 8.448], [0.687, 0.964, 6.837], [2.64, 9.211, 11.187], [1.495, 2.697, 10.015], [10.127, 7.461, 5.697], [1.429, 8.166, 11.34], [0.096, 8.623, 8.113], [5.405, 4.219, 6.476], [5.437, 5.805, 10.288], [1.073, 3.748, 7.666], [0.381, 2.865, 8.82], [3.674, 9.359, 5.631], [9.464, 3.68, 11.161], [3.021, 3.514, 5.803], [8.072, 9.036, 10.314], [0.8, 4.905, 5.342], [3.944, 5.133, 14.648], [6.72, 4.878, 13.773], [1.256, 6.653, 15.054], [0.868, 6.426, 5.91], [9.557, 7.012, 18.171], [1.425, 3.586, 6.09], [3.498, 0.993, 8.432], [4.831, 1.484, 5.736], [4.603, 10.494, 7.802], [9.382, 2.186, 11.81], [6.742, 6.724, 6.719], [9.913, 8.779, 6.65], [4.023, 2.496, 8.034], [3.584, 0.76, 10.016], [2.841, 4.427, 11.701], [8.81, 1.436, 14.391], [9.91, 3.66, 15.297], [6.857, 8.356, 6.962], [4.014, 6.46, 10.721], [1.965, 6.994, 12.35], [9.602, 3.574, 9.536], [5.753, 4.509, 11.23], [1.055, 6.288, 7.528], [3.206, 5.973, 12.034], [6.874, 4.114, 12.383], [1.317, 7.613, 8.418], [8.882, 9.037, 11.749], [0.813, 2.128, 5.687], [0.03, 8.956, 11.599], [2.126, 0.716, 7.58], [4.339, 0.159, 12.595], [1.819, 2.194, 12.625], [6.137, 9.443, 5.966], [8.236, 4.573, 11.621], [1.301, 7.304, 9.965], [3.985, 10.118, 11.133], [0.335, 4.301, 11.73], [4.243, 5.998, 13.28], [5.452, 5.758, 7.089], [8.335, 1.486, 12.849], [3.242, 7.932, 6.298], [4.287, 6.706, 6.482], [6.545, 6.955, 10.505], [4.372, 2.923, 6.491], [5.309, 5.519, 8.696], [1.642, 3.36, 11.539], [8.473, 7.745, 12.588], [2.554, 1.488, 18.081], [7.829, 5.885, 18.288], [2.536, 3.43, 21.653], [4.286, 4.844, 22.139], [4.345, 5.785, 18.289], [9.49, 3.247, 19.528], [4.285, 10.092, 22.152], [6.04, 5.956, 21.859], [6.04, 8.375, 19.516], [9.534, 3.426, 21.657], [0.785, 4.842, 22.139], [2.494, 8.366, 19.52], [1.045, 0.41, 16.004], [2.535, 0.704, 21.856], [9.558, 8.436, 19.573], [4.284, 8.718, 23.624], [0.627, 0.529, 18.074], [7.782, 3.469, 23.612], [4.377, 0.588, 18.232], [6.09, 4.515, 18.033], [9.536, 2.176, 23.241], [2.535, 8.678, 21.669], [4.282, 3.472, 23.61], [0.787, 10.09, 22.152], [7.099, 3.065, 15.887], [7.76, 9.859, 20.056], [0.554, 6.023, 16.426], [0.844, 5.82, 18.398], [9.416, 9.815, 18.087], [7.788, 4.842, 22.142], [0.785, 6.276, 23.67], [7.833, 2.049, 19.745], [4.286, 1.033, 23.669], [6.033, 3.432, 21.655], [6.033, 8.68, 21.669], [1.896, 9.385, 17.856], [7.764, 7.337, 19.824], [0.786, 1.032, 23.671], [0.788, 3.471, 23.61], [0.777, 4.507, 20.043], [2.536, 7.423, 23.248], [4.195, 9.836, 19.845], [7.791, 6.276, 23.672], [9.535, 0.699, 21.861], [6.038, 0.704, 21.858], [2.607, 6.91, 18.038], [10.395, 6.407, 14.214], [1.902, 8.125, 15.194], [0.765, 9.86, 20.011], [9.537, 5.954, 21.854], [9.534, 8.676, 21.668], [4.286, 6.277, 23.668], [6.034, 3.192, 19.509], [7.784, 10.09, 22.154], [6.036, 2.18, 23.24], [4.305, 7.293, 19.781], [2.5, 3.048, 19.486], [7.786, 4.606, 20.007], [4.301, 2.088, 19.762], [2.536, 2.181, 23.238], [7.975, 5.706, 16.123], [2.534, 5.956, 21.854], [4.212, 3.558, 14.562], [6.024, 1.708, 18.013], [7.729, 0.544, 18.385], [7.786, 1.031, 23.674], [9.537, 7.422, 23.248], [0.786, 8.718, 23.624], [6.038, 7.425, 23.25], [4.362, 4.61, 19.993], [7.781, 8.716, 23.626], [9.552, 4.53, 18.069], [8.314, 10.426, 12.41], [9.222, 1.742, 17.418], [3.873, 10.162, 16.356], [0.597, 2.039, 19.474], [6.048, 7.003, 17.988], [2.394, 5.499, 14.865], [9.632, 5.376, 15.462], [5.33, 9.31, 10.695], [7.068, 7.91, 14.008], [4.249, 1.936, 13.447], [5.364, 8.902, 15.542], [0.826, 1.944, 14.467], [6.152, 9.73, 17.994], [2.207, 9.557, 16.112], [0.828, 7.271, 19.89], [2.579, 4.423, 18.086], [8.702, 2.504, 15.82], [6.574, 4.663, 15.556]]}, "structure_after_r2SCAN": {"cell_angstrom": [10.5, 10.5, 29.0], "elements": "O Si O O O O Si O O O Si O O O Si O O Si O Si O Si O O O Si O Si Si O Si Si O O O O Si O O O O O Si O O O O O Si Si Si Si O O O O O O O O Si O O Si Si Si O O Si O Si O O Hf O Hf Hf Hf Hf O Hf O Hf Hf O O Hf O Hf O Hf O Hf O O Hf O O O Hf O Hf O O O O O O O O O O Hf O O O O O O O O O O O Hf Hf Hf O Hf O O Hf O O O O Hf O Hf O Hf O O O O O O O O O Al O Hg Hg Hg Hg O Al O O Al Al", "tags": "010100001001101001000101011101000010001111011110110101011011111010010011112211221221121212112222111112212221122121222111122212211112121112222121111111111111111111", "positions_angstrom": [[2.121, 7.28, 5.326], [6.497, 8.484, 10.033], [10.264, 1.556, 8.061], [6.846, 2.352, 12.551], [2.691, 8.242, 7.815], [8.355, 8.876, 6.88], [4.831, 10.38, 6.21], [0.05, 10.174, 6.1], [4.603, 5.588, 15.856], [6.27, 8.581, 8.448], [0.687, 0.964, 6.837], [2.59, 9.271, 11.362], [1.483, 2.686, 9.998], [10.127, 7.461, 5.697], [1.4, 8.188, 11.37], [0.096, 8.623, 8.113], [5.405, 4.219, 6.476], [5.385, 5.789, 10.28], [1.073, 3.748, 7.666], [0.381, 2.865, 8.82], [3.674, 9.359, 5.631], [9.379, 3.628, 11.166], [3.021, 3.514, 5.803], [7.996, 9.003, 10.397], [0.8, 4.905, 5.342], [3.623, 5.116, 14.64], [6.432, 4.637, 13.845], [0.993, 6.811, 14.873], [0.868, 6.426, 5.91], [9.247, 7.22, 17.975], [1.425, 3.586, 6.09], [3.498, 0.993, 8.432], [4.831, 1.484, 5.736], [4.603, 10.494, 7.802], [9.264, 2.102, 11.739], [6.742, 6.724, 6.719], [9.913, 8.779, 6.65], [4.023, 2.496, 8.034], [3.545, 0.739, 10.02], [2.75, 4.394, 11.677], [8.684, 1.55, 14.355], [9.674, 3.903, 15.234], [6.857, 8.356, 6.962], [3.957, 6.431, 10.719], [1.891, 6.968, 12.35], [9.587, 3.578, 9.55], [5.684, 4.481, 11.22], [1.055, 6.288, 7.528], [3.115, 5.936, 11.996], [6.739, 4.011, 12.388], [1.317, 7.613, 8.418], [8.829, 8.999, 11.803], [0.813, 2.128, 5.687], [-0.035, 8.905, 11.666], [2.126, 0.716, 7.58], [4.438, 0.249, 12.572], [1.753, 2.089, 12.508], [6.137, 9.443, 5.966], [8.155, 4.487, 11.738], [1.325, 7.368, 9.979], [3.957, 10.142, 11.162], [0.243, 4.21, 11.791], [4.095, 5.898, 13.286], [5.452, 5.758, 7.089], [8.229, 1.455, 12.815], [3.242, 7.932, 6.298], [4.287, 6.706, 6.482], [6.487, 6.937, 10.538], [4.372, 2.923, 6.491], [5.309, 5.519, 8.696], [1.566, 3.326, 11.505], [8.384, 7.715, 12.684], [2.23, 1.673, 17.906], [7.555, 6.084, 18.17], [2.222, 3.608, 21.476], [3.972, 5.022, 21.962], [4.007, 5.972, 18.093], [9.188, 3.406, 19.36], [3.972, 10.269, 21.975], [5.726, 6.134, 21.681], [5.718, 8.542, 19.361], [9.221, 3.604, 21.48], [0.472, 5.019, 21.962], [2.212, 8.521, 19.386], [0.666, 0.447, 15.894], [2.222, 0.882, 21.679], [9.249, 8.618, 19.409], [3.971, 8.895, 23.447], [0.34, 0.69, 18.016], [7.468, 3.647, 23.434], [4.059, 0.756, 18.057], [5.972, 4.598, 17.681], [9.223, 2.353, 23.064], [2.221, 8.856, 21.492], [3.968, 3.65, 23.432], [0.473, 10.268, 21.975], [6.923, 3.106, 15.772], [7.431, 10.025, 19.869], [0.202, 6.296, 16.247], [0.55, 5.988, 18.245], [9.104, 10.001, 17.925], [7.474, 5.02, 21.965], [0.472, 6.454, 23.492], [7.517, 2.209, 19.572], [3.973, 1.211, 23.492], [5.719, 3.61, 21.478], [5.72, 8.857, 21.492], [1.653, 9.561, 17.736], [7.467, 7.514, 19.669], [0.473, 1.21, 23.494], [0.475, 3.648, 23.432], [0.465, 4.678, 19.855], [2.222, 7.601, 23.071], [3.883, 10.002, 19.666], [7.478, 6.454, 23.495], [9.222, 0.877, 21.684], [5.724, 0.882, 21.681], [2.316, 7.087, 17.838], [10.149, 6.474, 13.995], [1.588, 8.298, 14.988], [0.445, 10.036, 19.829], [9.223, 6.132, 21.677], [9.22, 8.853, 21.49], [3.972, 6.455, 23.491], [5.749, 3.359, 19.318], [7.471, 10.267, 21.977], [5.722, 2.358, 23.062], [3.986, 7.446, 19.615], [2.192, 3.215, 19.32], [7.464, 4.772, 19.814], [4.013, 2.25, 19.559], [2.223, 2.358, 23.061], [7.658, 5.902, 15.964], [2.221, 6.134, 21.676], [3.677, 3.517, 14.644], [5.718, 1.887, 17.803], [7.416, 0.696, 18.229], [7.472, 1.208, 23.497], [9.224, 7.6, 23.071], [0.472, 8.895, 23.447], [5.724, 7.603, 23.073], [4.138, 4.776, 19.738], [7.468, 8.894, 23.448], [9.265, 4.724, 17.897], [8.278, 10.367, 12.508], [8.998, 1.961, 17.361], [3.537, 10.366, 16.117], [0.311, 2.207, 19.379], [5.744, 7.125, 17.854], [2.122, 5.653, 14.828], [9.301, 5.58, 15.335], [5.246, 9.259, 10.704], [6.84, 7.988, 13.998], [4.138, 1.962, 13.514], [5.02, 9.13, 15.288], [0.93, 1.542, 14.233], [5.822, 9.896, 17.826], [1.906, 9.658, 16.008], [0.522, 7.439, 19.699], [2.247, 4.603, 17.921], [8.619, 2.64, 15.733], [6.266, 4.746, 15.72]]}, "run_times": ["melt and quench of 2 cells with the learned potential PET-MAD, 64 runs (162 atoms): 2,296 to 6,358 s each on 4 vCPUs (AMD EPYC, Intel Xeon).", "r²SCAN relaxation, 126 runs (162 atoms): 115 to 1,462 s each on 16 vCPUs (AMD EPYC, Intel Xeon).", "HSE06 single point, 4 runs (162 atoms): 617 to 666 s each on 16 vCPUs (AMD EPYC)."]}